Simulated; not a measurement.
{"formula": "Cs7Fe4S8", "space_group": "Cc", "property": "refractive index and optical absorption", "method": {"name": "r²SCAN+rVV10 by independent particles, moved to HSE06's gap, without excitons, local fields, phonons or spin–orbit coupling", "program": "dft", "known_error": "We have no test on magnets, and in our tests on 54 other crystals with direct gaps over 1.2 eV, it missed the refractive index measured below the gap by 3% on average."}, "notes": ["HSE06 can open a false gap in a magnetic chalcogenide, pnictide or intermetallic compound of V, Cr, Fe, Co or Ni that is really a metal, or make a real gap far too wide: in one of our tests three times the measured one.", "The onsets share the error of HSE06's gap. In our tests on 44 magnetic insulators of 3d metals, HSE06 missed the measured gap, mostly an edge of absorption, by 0.7 eV on average, and was usually too wide.", "The remaining notes are on the crystal's structure and ground state.", "r²SCAN's large moments can open a gap in a chalcogenide or pnictide of Fe, Co or Ni that is really a metal, as FeSe is, though a real gap may also be over twice as wide.", "r²SCAN+rVV10 can choose the wrong magnetic order, or give one to a crystal that really has none.", "r²SCAN puts the magnetic metals Cr, Fe and Co too low in energy beside many of their compounds, so this crystal's energy above the hull may be too high."], "caution": "Some of these results are doubtful; see the notes after them.", "values": {"refractive_index_at_long_wavelengths": 2.12, "electronic_permittivity": 4.48, "refractive_index_at_589_nm": 2.39, "refractive_index_at_589_nm_by_polarisation": {"at 17° from a": 2.36, "along b": 2.38, "at 45° from c": 2.41}, "birefringence_at_long_wavelengths": 0.014, "birefringence_at_589_nm": 0.05, "abbe_number": null, "onset_of_direct_absorption_at_1_per_μm_eV": 2.25, "onset_above_band_gap_eV": 0.36, "onset_of_direct_absorption_at_10_per_μm_eV": 2.3, "direct_absorption_at_589_nm_per_μm": 0, "efficiency_of_an_ideal_solar_cell_0.5_μm_thick_by_direct_absorption_percent": 12.7}, "structure": {"cell": {"a": 18.727, "b": 8.528, "c": 16.646, "beta": 117.3}, "sites": [["Cs", "4a", 0, 0.2264, 0], ["Cs", "4a", 0.0097, 0.228, 0.2355], ["Cs", "4a", 0.0116, 0.2546, 0.4739], ["Cs", "4a", 0.2466, 0.243, 0.0972], ["Cs", "4a", 0.2548, 0.2454, 0.3483], ["Cs", "4a", 0.2719, 0.2445, 0.6268], ["Cs", "4a", 0.2778, 0.2617, 0.8783], ["Fe", "4a", 0.0654, 0.1562, 0.7078], ["Fe", "4a", 0.0734, 0.3873, 0.8312], ["Fe", "4a", 0.453, 0.1276, 0.151], ["Fe", "4a", 0.4537, 0.3443, 0.2613], ["S", "4a", 0.0902, 0.4226, 0.7041], ["S", "4a", 0.0913, 0.1248, 0.8587], ["S", "4a", 0.1435, 0.0033, 0.6706], ["S", "4a", 0.1523, 0.4628, 0.4417], ["S", "4a", 0.3729, 0.0253, 0.5351], ["S", "4a", 0.378, 0.4995, 0.3009], ["S", "4a", 0.4277, 0.395, 0.1104], ["S", "4a", 0.4382, 0.078, 0.2817]], "relaxed_in": "r²SCAN+rVV10", "starting_structure": "a calculated one from the Materials Project"}, "ground_state": {"method": "r²SCAN+rVV10", "program": "dft", "energy_above_hull_meV_per_atom": 4, "magnetic_order": "ferrimagnetic", "kind_of_order_is_decided_in_this_method": false}, "notes_on_the_results": {"notes": ["Every transition is moved up by 1.22 eV, which makes the least direct gap 2.25 eV, as in HSE06. The band gap in HSE06 is 1.88 eV, and without a phonon or the flip of a spin nothing is absorbed between the two.", "The transition across r²SCAN+rVV10's least direct gap, at Γ, is weak: its Kane energy 2|p|²/m is 0.04 eV, as a mean over polarisations. Several states lie at each end, and the Kane energy is summed over those at one end. The first transition at that point whose mean Kane energy is 1 eV or more lies 1.99 eV higher. But absorption is strong just above that gap, so the transition across the least direct gap doesn't describe the edge.", "Up to 9 eV, the mean ε₂, smoothed by 0.1 eV, has 6 peaks, of which the lowest in energy and the most prominent are 1.3 at 2.3 eV, 2.8 at 3.0 eV, 2.6 at 3.7 eV and 3.1 at 4.2 eV.", "The mean index rises by 0.2160 from 656 to 486 nm, for an Abbe number of 6.4, which doesn't count, since the crystal absorbs at or near those wavelengths.", "Sunlight (AM1.5G) offers 17.4 mA/cm² above the band gap of 1.88 eV, of which a film 500 nm thick on a mirror, with no reflection at its front, absorbs 8.8 by direct transitions. With only the radiative loss of a perfect absorber with that gap, a film's efficiency would be 12.7%. That is as uncertain as the absorption near the edge.", "The shift exceeds the gap that it corrects, so the strength of the absorption near the edge is uncertain. Where that absorption is strong, the index is uncertain too, even at long wavelengths. In a magnet one shift for all transitions is crude, and those within an ion's own shell, which colour many such crystals, are missing.", "The remaining notes are on the crystal's structure and ground state.", "The crystal's relaxation began in space group C2/c with 38 atoms in the primitive cell, and didn't keep that symmetry.", "The magnetic order is undecided, since the lowest states are too close to rank with confidence."]}, "run_times": {"this_property": ["HSE06 single point with band energies (38 atoms, 4 k-points, bands at 5 k-points, spin-polarised): 2.4 min on 32 vCPUs (AMD EPYC).", "r²SCAN+rVV10 single point with independent-particle optics (38 atoms, 50 k-points, 426 bands, k·p interpolation between the k-points, spin-polarised): 5.7 min on 16 vCPUs (AMD EPYC).", "r²SCAN+rVV10 single point with independent-particle optics (38 atoms, 50 k-points, 1 k-point for the optics, 100 empty bands, spin-polarised): 8.5 min on 16 vCPUs (AMD EPYC).", "Together these used 5.1 vCPU-hours."]}}